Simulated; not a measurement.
{"formula": "Fe5ZnGa2", "space_group": "I4/mmm", "property": "magnetic moments under pressure", "method": {"name": "r²SCAN, from cells of slightly less and more volume with the shape and atoms relaxed, at 0 K", "program": "dft", "known_error": "In our tests of r²SCAN on three strongly magnetic metals, the net moment's fall with pressure was within 12% of the measured one in two of them, but three times too small in YFe₂, and in 29 crystals whose d ln m/d ln V was 1 or more, another meta-GGA found no magnetic order in half, and typically differed by a factor of two in the rest."}, "notes": ["The remaining notes are on the crystal's structure and ground state.", "r²SCAN puts the magnetic metals Cr, Fe and Co too low in energy beside many of their compounds, so one that has been made can seem unstable, most of all where that element is among its competing phases.", "r²SCAN can give a metal moments that are too large, or that the real one lacks, and can choose the wrong order."], "values": {"log_moment_slope_with_log_volume": 0.78, "hydrostatic_bulk_modulus_GPa": 143}, "structure": {"cell": {"a": 5.158, "c": 7.492}, "sites": [["Fe", "2a", 0, 0, 0], ["Fe", "8f", 0.25, 0.25, 0.25], ["Zn", "2b", 0, 0, 0.5], ["Ga", "4c", 0, 0.5, 0]], "relaxed_in": "r²SCAN", "starting_structure": "a calculated one from the Alexandria database"}, "ground_state": {"method": "r²SCAN", "program": "dft", "energy_above_hull_meV_per_atom": 23, "magnetic_order": "ferromagnetic"}, "notes_on_the_results": {"notes": ["With 2% less and more volume (steps of 0.02 in ln V), and the shape and atoms relaxed, in the same magnetic order, the pressure changes by +3.01 and −2.71 GPa, which is a bulk modulus of 143 GPa. Each 1% of volume changes a by 0.33% and c by 0.33%.", "The integral of the spin density's size, which is 1.82 μB per atom, changes by −1.55% when squeezed and by +1.56% when stretched, so d ln m/d ln V is 0.78. The net moment changes by −0.164 and +0.174 μB per formula unit."]}, "run_times": {"this_property": ["r²SCAN relaxation in a fixed cell, 7 runs (8 atoms, 10×10×10 k-mesh, spin-polarised, 1 step): 11 to 18 s each on 16 vCPUs (Intel Xeon), summing to 94 s."]}}